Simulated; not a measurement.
{"material": "amorphous Si₀.₇In₀.₃O₁.₈₅ on monolayer MoS₂", "family": "amorphous insulators on monolayer channels", "design": {"channel": "MoS2", "host": "Si", "guest": "In", "share": 0.3, "nitrogen": 0}, "what": "one cell of amorphous Si₀.₇In₀.₃O₁.₈₅", "formula": "In12O74Si28", "method": "Quenched from the melt with the learned potential PET-MAD, which also gave the vibrations, and relaxed with its cell in r²SCAN (our DFT code). The gap with vibrations is from one snapshot, so its difference from the gap at rest is noisy. A gap is at Γ. It passes over one filled level for every 20 anions, and up to as many empty ones that are spread over fewer than ten atoms. The optical permittivity is from r²SCAN in VASP.", "check_against_measurements": {"summary": "This method failed its check, against 20 barriers for holes by photoemission on MoS₂ and WS₂ of one or more layers. A change of insulator was 1.31 eV off (root mean square), where 0.5 was allowed and predicting no change gives 1.28. The values were 1.0 eV off, and the worst, one each of TiO₂ and ZnO, 2.5 eV. Three changes of channel on silica were 0.95 eV off, against 0.57. Six conduction edges by internal photoemission were from 0.4 eV too low to 1.4 eV too high. These figures are from before hydrogen was tethered to the anions in the melt. The channel's gap, which the barrier for electrons subtracts, is unchecked, as are the density, the permittivity and the bonds.", "properties": {}}, "caveats": ["By our own rule, a cell is partly crystallised if its cations' strongest Bragg peak is over half a perfect crystal's. Glassy ones have 0.15 to 0.4 of it, and some lie between.", "The hybrid's gaps of these glasses can miss those of real films by about 2 eV either way. Silica's is 9.9 eV against a measured 8.9 (Afanas'ev and Stesmans, 2000)."], "quench_ps": 13.8, "partly_crystallised": false, "density_g_cm3": 3.585, "optical_permittivity_zz": 2.673, "gap_ev": {"r2scan": 3.169, "hse06": 4.307, "dielectric_dependent_pbe0": 6.338, "dielectric_dependent_pbe0_with_vibrations": 6.081}, "cations": {"In": {"anions_around": 5.167, "median_bond_angstrom": 2.149}, "Si": {"anions_around": 4.0, "median_bond_angstrom": 1.621}}, "largest_force_left_ev_angstrom": 0.015, "structure_from_learned_potential": {"lattice_angstrom": [[11.635, 0.0, 0.0], [0.0, 11.635, 0.0], [0.0, 0.0, 11.635]], "sites_fractional": [["Si", 0.1657, 0.5822, 0.4318], ["In", 0.3021, 0.8905, 0.5283], ["In", 0.5266, 0.8778, 0.1111], ["In", 0.5798, 0.3203, 0.5267], ["Si", 0.1741, 0.1165, 0.4253], ["O", 0.3711, 0.2566, 0.1138], ["O", 0.7264, 0.0099, 0.4735], ["O", 0.4861, 0.8345, 0.7662], ["Si", 0.7064, 0.7133, 0.2424], ["O", 0.5155, 0.6992, 0.0585], ["O", 0.0044, 0.7405, 0.2451], ["O", 0.4542, 0.9988, 0.5572], ["Si", 0.2357, 0.2555, 0.6313], ["O", 0.9605, 0.0882, 0.1479], ["O", 0.2837, 0.1253, 0.3418], ["O", 0.3193, 0.1476, 0.6625], ["O", 0.1244, 0.9523, 0.2352], ["O", 0.4745, 0.4621, 0.0876], ["O", 0.2216, 0.1998, 0.9377], ["In", 0.1539, 0.0043, 0.8862], ["O", 0.1698, 0.223, 0.5156], ["Si", 0.7114, 0.4853, 0.3342], ["In", 0.9781, 0.282, 0.1036], ["Si", 0.7136, 0.253, 0.1895], ["O", 0.6057, 0.8075, 0.259], ["O", 0.2003, 0.628, 0.7945], ["Si", 0.1435, 0.3063, 0.8766], ["O", 0.8007, 0.2517, 0.0853], ["O", 0.9649, 0.4158, 0.211], ["In", 0.0404, 0.7457, 0.0784], ["O", 0.15, 0.6043, 0.569], ["Si", 0.4879, 0.3245, 0.0613], ["Si", 0.7504, 0.4257, 0.7156], ["O", 0.991, 0.0528, 0.8797], ["O", 0.4298, 0.3345, 0.4199], ["O", 0.8384, 0.5205, 0.3683], ["O", 0.8351, 0.4132, 0.6055], ["Si", 0.9287, 0.7987, 0.3429], ["O", 0.7901, 0.5384, 0.7873], ["Si", 0.2494, 0.1941, 0.0787], ["O", 0.7572, 0.3148, 0.7964], ["Si", 0.7768, 0.7973, 0.0125], ["O", 0.4862, 0.0524, 0.7847], ["Si", 0.2023, 0.5694, 0.9227], ["Si", 0.1833, 0.6933, 0.6722], ["O", 0.5748, 0.2533, 0.1545], ["O", 0.684, 0.907, 0.6752], ["O", 0.2719, 0.0557, 0.095], ["O", 0.9195, 0.9378, 0.3186], ["Si", 0.9587, 0.4538, 0.3412], ["Si", 0.0104, 0.0282, 0.2643], ["O", 0.7972, 0.7512, 0.3405], ["O", 0.3109, 0.3695, 0.6083], ["O", 0.5199, 0.2881, 0.9344], ["O", 0.1545, 0.2765, 0.7419], ["O", 0.7771, 0.2394, 0.4807], ["Si", 0.8937, 0.303, 0.5405], ["O", 0.4399, 0.9378, 0.9748], ["O", 0.3929, 0.8151, 0.3865], ["O", 0.3178, 0.599, 0.9961], ["O", 0.7648, 0.109, 0.8977], ["O", 0.5584, 0.779, 0.5399], ["O", 0.6429, 0.6867, 0.7106], ["O", 0.6522, 0.5878, 0.2631], ["O", 0.5061, 0.0099, 0.2538], ["O", 0.9683, 0.3486, 0.4336], ["O", 0.9728, 0.7766, 0.4746], ["O", 0.1551, 0.8812, 0.0247], ["Si", 0.7145, 0.1372, 0.4092], ["Si", 0.7729, 0.9948, 0.6136], ["Si", 0.4226, 0.9359, 0.8411], ["O", 0.58, 0.1715, 0.4186], ["O", 0.0509, 0.1239, 0.3554], ["O", 0.5401, 0.206, 0.6563], ["O", 0.619, 0.4424, 0.6663], ["O", 0.7446, 0.1414, 0.2733], ["O", 0.9076, 0.8496, 0.0162], ["In", 0.4424, 0.1768, 0.296], ["Si", 0.3261, 0.7381, 0.2897], ["Si", 0.5851, 0.8133, 0.6734], ["Si", 0.4489, 0.1006, 0.6555], ["O", 0.3063, 0.8357, 0.1859], ["O", 0.4117, 0.5461, 0.5212], ["O", 0.7613, 0.1127, 0.6774], ["O", 0.7648, 0.7389, 0.8876], ["O", 0.1731, 0.995, 0.4937], ["O", 0.2176, 0.6949, 0.3653], ["O", 0.715, 0.3645, 0.2703], ["O", 0.7662, 0.7061, 0.1163], ["O", 0.0756, 0.7885, 0.6778], ["O", 0.8993, 0.9349, 0.6163], ["Si", 0.7737, 0.6728, 0.768], ["In", 0.8962, 0.1846, 0.7896], ["In", 0.8568, 0.029, 0.0165], ["Si", 0.2195, 0.9342, 0.1381], ["O", 0.298, 0.7595, 0.6365], ["O", 0.0464, 0.5541, 0.3742], ["O", 0.0885, 0.609, 0.9903], ["O", 0.1464, 0.2496, 0.1445], ["O", 0.2412, 0.4672, 0.4088], ["O", 0.9591, 0.2247, 0.6297], ["O", 0.1991, 0.4287, 0.9081], ["In", 0.5482, 0.9106, 0.399], ["In", 0.6259, 0.1913, 0.828], ["O", 0.8632, 0.7217, 0.6752], ["O", 0.3778, 0.629, 0.2203], ["In", 0.5681, 0.5924, 0.5653], ["Si", 0.3491, 0.4288, 0.4858], ["Si", 0.9549, 0.8059, 0.6094], ["Si", 0.4262, 0.599, 0.0877], ["O", 0.0108, 0.2924, 0.9183], ["O", 0.2892, 0.9444, 0.8021], ["O", 0.6345, 0.473, 0.4484], ["O", 0.698, 0.9089, 0.0376]]}, "structure_after_r2scan": {"lattice_angstrom": [[11.99, 0.277, 0.061], [0.277, 11.504, -0.265], [0.061, -0.265, 11.257]], "sites_fractional": [["Si", 0.1633, 0.5842, 0.4239], ["In", 0.3059, 0.8987, 0.5565], ["In", 0.5267, 0.8666, 0.1043], ["In", 0.5821, 0.3251, 0.5274], ["Si", 0.1826, 0.1165, 0.432], ["O", 0.3751, 0.2502, 0.1183], ["O", 0.7175, 0.9906, 0.4636], ["O", 0.4915, 0.8389, 0.7683], ["Si", 0.7156, 0.7103, 0.241], ["O", 0.5092, 0.6901, 0.0482], ["O", 0.9957, 0.7359, 0.2367], ["O", 0.4535, 0.0049, 0.5585], ["Si", 0.2341, 0.27, 0.6355], ["O", 0.9702, 0.0967, 0.1541], ["O", 0.2914, 0.1144, 0.3473], ["O", 0.3219, 0.1646, 0.6674], ["O", 0.1178, 0.9384, 0.2282], ["O", 0.4665, 0.4581, 0.0847], ["O", 0.2189, 0.2013, 0.9419], ["In", 0.1558, 0.0148, 0.8792], ["O", 0.174, 0.2354, 0.5148], ["Si", 0.7186, 0.4803, 0.3409], ["In", 0.983, 0.2827, 0.1138], ["Si", 0.7129, 0.2449, 0.1854], ["O", 0.6045, 0.795, 0.2585], ["O", 0.1942, 0.6263, 0.7965], ["Si", 0.1396, 0.3119, 0.886], ["O", 0.8046, 0.2409, 0.0805], ["O", 0.9417, 0.4191, 0.2206], ["In", 0.0388, 0.7694, 0.072], ["O", 0.1481, 0.6096, 0.5662], ["Si", 0.4855, 0.3187, 0.0622], ["Si", 0.7393, 0.4147, 0.7075], ["O", 0.994, 0.0606, 0.8848], ["O", 0.4282, 0.3275, 0.4283], ["O", 0.8327, 0.519, 0.4007], ["O", 0.781, 0.3535, 0.578], ["Si", 0.9265, 0.8038, 0.3399], ["O", 0.808, 0.528, 0.7446], ["Si", 0.2502, 0.2009, 0.0876], ["O", 0.7536, 0.321, 0.8078], ["Si", 0.7782, 0.8008, 0.0066], ["O", 0.4841, 0.0602, 0.79], ["Si", 0.1997, 0.5727, 0.9282], ["Si", 0.1795, 0.6967, 0.6764], ["O", 0.5784, 0.2602, 0.1554], ["O", 0.6824, 0.916, 0.6795], ["O", 0.2608, 0.0608, 0.1046], ["O", 0.9201, 0.946, 0.3195], ["Si", 0.9525, 0.4557, 0.3573], ["Si", 0.0143, 0.0287, 0.2694], ["O", 0.7992, 0.7594, 0.3423], ["O", 0.2989, 0.3866, 0.6154], ["O", 0.5176, 0.2766, 0.9308], ["O", 0.1475, 0.2843, 0.7454], ["O", 0.8339, 0.1756, 0.4386], ["Si", 0.8921, 0.2717, 0.527], ["O", 0.4269, 0.9423, 0.9811], ["O", 0.3836, 0.8165, 0.3969], ["O", 0.3128, 0.6031, 0.9984], ["O", 0.7679, 0.0941, 0.8836], ["O", 0.5603, 0.7788, 0.5423], ["O", 0.6571, 0.6918, 0.7105], ["O", 0.6801, 0.5777, 0.2511], ["O", 0.507, 0.0055, 0.2559], ["O", 0.9683, 0.3493, 0.4464], ["O", 0.98, 0.7839, 0.47], ["O", 0.1625, 0.8847, 0.0108], ["Si", 0.7259, 0.1131, 0.3897], ["Si", 0.7652, 0.9961, 0.607], ["Si", 0.4219, 0.9459, 0.8422], ["O", 0.6046, 0.1797, 0.4142], ["O", 0.0638, 0.1218, 0.3612], ["O", 0.5352, 0.2138, 0.6577], ["O", 0.6092, 0.4503, 0.6766], ["O", 0.7336, 0.1153, 0.2444], ["O", 0.8965, 0.8676, 0.0225], ["In", 0.4445, 0.1725, 0.3055], ["Si", 0.3206, 0.7415, 0.2936], ["Si", 0.5943, 0.818, 0.6776], ["Si", 0.4476, 0.1123, 0.6605], ["O", 0.3064, 0.8365, 0.1857], ["O", 0.4073, 0.5483, 0.5268], ["O", 0.7503, 0.1249, 0.6608], ["O", 0.7944, 0.7242, 0.883], ["O", 0.1791, 0.003, 0.5113], ["O", 0.2097, 0.6964, 0.3573], ["O", 0.7289, 0.3486, 0.2844], ["O", 0.7723, 0.7103, 0.1107], ["O", 0.0722, 0.7978, 0.6854], ["O", 0.8914, 0.9398, 0.6202], ["Si", 0.7883, 0.6665, 0.7526], ["In", 0.8933, 0.1839, 0.7921], ["In", 0.8552, 0.0479, 0.0248], ["Si", 0.2205, 0.9338, 0.1341], ["O", 0.2925, 0.7576, 0.6482], ["O", 0.0447, 0.5501, 0.376], ["O", 0.088, 0.6173, 0.9978], ["O", 0.1519, 0.271, 0.1554], ["O", 0.2469, 0.47, 0.4001], ["O", 0.9598, 0.2216, 0.6346], ["O", 0.1993, 0.4303, 0.9189], ["In", 0.5386, 0.9031, 0.4008], ["In", 0.6326, 0.1881, 0.8205], ["O", 0.8708, 0.7209, 0.6606], ["O", 0.3834, 0.6306, 0.2249], ["In", 0.5564, 0.5962, 0.5724], ["Si", 0.3451, 0.433, 0.4895], ["Si", 0.9571, 0.8116, 0.6095], ["Si", 0.4221, 0.5973, 0.0851], ["O", 0.0113, 0.3013, 0.9288], ["O", 0.2956, 0.9588, 0.7895], ["O", 0.6217, 0.4789, 0.4413], ["O", 0.681, 0.9002, 0.0193]]}, "run_times": ["r²SCAN and HSE06 on the channel in our DFT code, 2 runs (3 to 12 atoms): 8 to 30 s each on 16 vCPUs (AMD EPYC, Intel Xeon).", "melt, quench and vibrations of the glass with PET-MAD, 6 runs (114 atoms): 982 to 2,433 s each on 4 vCPUs (AMD EPYC, Intel Xeon).", "r²SCAN relaxation of the glass in our DFT code, 6 runs (114 atoms): 169 to 871 s each on 16 vCPUs (AMD EPYC).", "levels of the glass in our DFT code, once with HSE06 and twice with dielectric-dependent PBE0, 6 runs (114 atoms): 224 to 429 s each on 16 vCPUs (AMD EPYC, Intel Xeon).", "melt and quench of the film with PET-MAD, 16 runs (143 atoms): 878 to 2,647 s each on 4 vCPUs (AMD EPYC, Intel Xeon).", "relaxation of the sheet on the film with PET-MAD and D3, 16 runs (179 atoms): 324 to 629 s each on 4 vCPUs (AMD EPYC).", "r²SCAN+rVV10 relaxation of the stack in our DFT code, 16 runs (179 atoms): 56 to 141 s each on 16 vCPUs (AMD EPYC, Intel Xeon)."]}